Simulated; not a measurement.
{"formula": "Bi2NiTiO6", "space_group": "R3", "property": "surface energy and band edges", "of": {"face": "(1 1 -2 0)", "terminations": ["O, with half a plane of O at 0.25 Å and O at 1.14 Å beneath it as cut", "half a plane of O, with O at 0.54 Å beneath it as cut"]}, "method": {"name": "r²SCAN+U (U = 2.4 eV on Ni and 1.4 eV on Ti) on a slab, with HSE06 for the band edges that are marked so", "program": "dft", "known_error": "Magnets with a gap are untested, and on ten faces of other crystals ionisation energies were on average 0.8 eV too low in r²SCAN and 0.4 eV off in HSE06, and up to 1.7 and 1.1 too low. No slab in those tests had a U."}, "notes": ["The slab was started in the crystal's magnetic order, and no other was tried at the face.", "The band edges are the crystal's own, and leave out the face's states in the gap, which either side may hold.", "The moments are sizes, for each element's outermost atoms, however deep those lie. Each is within a sphere whose radius is about 0.4 of its atom's shortest bond, so a change in that bond at the face changes the value by that alone.", "The cut isn't flat, but goes round some atoms.", "The cut breaks 13.4 Bi–O (2.35 to 2.54 Å) and 8.9 Ni–O (2.04 to 2.14 Å) bonds per nm², for the two new faces together.", "The slab's two sides differ, so its energy and stress are their means, and any pair of numbers is in the order of the terminations.", "With a U, the d or f electrons at a face may have several states, and no other was sought.", "The slab is bare and stoichiometric. A learned potential (PET-OMat) chose its cut and starting positions, from which r²SCAN+U relaxed it, with its middle held. A reconstruction may have been missed.", "The remaining notes are on the crystal's structure and ground state.", "In our tests on oxides of divalent Mn or Ni, the gap in r²SCAN with a U was mostly too narrow, by up to 1.8 eV.", "With spin–orbit coupling a gap in r²SCAN+U is usually too narrow, so it needn't be nearer the real one than the gap without.", "r²SCAN+U can choose the wrong magnetic order, or give one to a crystal that really has none."], "structure": {"cell": {"a": 5.577, "c": 13.894}, "sites": [["Bi", "3a", 0, 0, 0], ["Bi", "3a", 0, 0, 0.4938], ["Ni", "3a", 0, 0, 0.716], ["Ti", "3a", 0, 0, 0.2193], ["O", "9b", 0.1025, 0.3621, 0.7847], ["O", "9b", 0.1065, 0.768, 0.2828]], "relaxed_in": "r²SCAN+U (U = 2.4 eV on Ni and 1.4 eV on Ti)", "starting_structure": "a calculated one from the Alexandria database", "slab": {"atoms": 120, "thickness_A": 16.7, "surface_cell": {"a": 9.66, "b": 9.81, "gamma": 109.2}}}, "values": {"mean_surface_energy_J_per_m2": 0.89, "ionisation_energy_eV": [6.17, 5.87], "electron_affinity_eV": [3.19, 2.9], "ionisation_energy_hse06_eV": [6.67, 6.38], "electron_affinity_hse06_eV": [2.91, 2.62], "empty_surface_states_below_conduction_bottom_eV": 0.55, "mean_tensile_surface_stress_averaged_over_directions_N_per_m": 0.3, "outer_atoms_move_out_from_slab_middle_A": [{"O": -0.09}, {"O": -0.51}], "moment_within_spheres_of_topmost_atoms_μB": [{"Ni": 1.6}, {"Ni": 1.6}], "their_moment_within_spheres_in_the_crystal_μB": [{"Ni": 1.7}, {"Ni": 1.7}]}, "ground_state": {"method": "r²SCAN+U", "program": "dft", "energy_above_hull_meV_per_atom": 27, "magnetic_order": "antiferromagnetic"}, "notes_on_the_results": {"notes": ["Relaxing forms new Bi–O bonds of 2.22 Å in place of severed ones.", "The values leave out spin–orbit coupling, which takes the crystal's gap from 2.97 to 2.68 eV, and can move both band edges.", "Another cut of this face gives 1.07 J/m², as the mean of its two sides."]}, "run_times": {"this_property": ["The learned potential PET-OMat, first guess at the structure, which DFT may not use (20 atoms): 9 s on 4 vCPUs (AMD EPYC).", "The learned potential PET-OMat, screening and relaxations of candidate slabs, 7 runs: from 9 s (at most 96 atoms) to 6.1 min (at most 200 atoms, 6 faces) on 16 vCPUs, summing to 16 min.", "r²SCAN+U single point, 22 runs (spin-polarised): from 17 s (20 atoms, 72 k-points) to 8.7 min (160 atoms, 8 k-points, cell with vacuum) on 16 vCPUs, summing to 76 min.", "r²SCAN+U single point, 2 runs (20 atoms, spin-polarised): 64 s (56 k-points) and 94 s (72 k-points) on 4 vCPUs (Intel Xeon).", "r²SCAN+U single point, 4 runs (spin-polarised, cell with vacuum): from 7.5 min (120 atoms, 40 k-points) to 20 min (100 atoms, 60 k-points) on 32 vCPUs (Intel Xeon), summing to 57 min.", "r²SCAN+U relaxation in a fixed cell, 6 runs (spin-polarised, cell with vacuum): from 77 s (80 atoms, 4 k-points, 7 steps) to 11 min (120 atoms, 6 k-points, 9 steps) on 16 vCPUs, summing to 27 min.", "r²SCAN+U single point with band energies, 3 runs (120 atoms, spin-polarised, cell with vacuum): from 5.0 min (9 k-points, bands at 14 k-points) to 21 min (8 k-points, bands at 22 k-points) on 16 vCPUs, summing to 36 min.", "r²SCAN+U single point with band energies (20 atoms, 32 k-points, bands at 1 k-point, spin-polarised): 24 s on 4 vCPUs (Intel Xeon).", "HSE06 single point with band energies (20 atoms, 32 k-points, bands at 1 k-point, spin-polarised): 90 s on 16 vCPUs (AMD EPYC).", "HSE06 single point, 3 runs (80 atoms, spin-polarised, cell with vacuum): from 7.8 min (4 k-points) to 15 min (3 k-points) on 16 vCPUs (Intel Xeon), summing to 31 min.", "Together these used 81 vCPU-hours.", "These runs were for 6 cuts of its faces together."]}}